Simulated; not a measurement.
{"formula": "BaAgSn2", "space_group": "Cmcm", "property": "optical response and colour of a metal", "method": {"name": "r²SCAN", "program": "dft", "known_error": "In our tests on 21 metals, its reflectance near 633 nm missed the measured one by 4 percentage points in the median, but by 19 to 28 in copper, TiN and AuAl₂, and in an earlier test by 38 in VN."}, "notes": ["The spectrum is that of independent particles, without local fields or spin–orbit coupling. The free electrons' damping isn't calculated, but taken as 0.1 eV. The transitions between bands are smeared by 0.1 eV, and their lifetimes, which would smooth peaks and dips, are left out.", "A reflectance is a flat surface's at normal incidence, and the colour is that of its mirror reflection in daylight. They and ε are means over polarisations. The film is free-standing and has that mean ε, and the sunlight is AM1.5G. The sphere is far smaller than the wavelength, and a value for a range is a mean over photon energy.", "r²SCAN puts the filled d bands of Ag too high, so any transitions from them begin too low, in a true metal by some tenths of an eV.", "The lowest plasmon is taken as the first energy at which ε₁ rises through zero with an ε₂ under 2, or under 5 if that zero is sharp. The strongest peak of energy loss can lie far higher. Over 8 eV ε₁ often grazes zero, so the plasmon can be many eV wide, and another zero could have counted. Its energy hasn't been tested against measurement."], "structure": {"cell": {"a": 4.931, "b": 20.553, "c": 4.714}, "sites": [["Ba", "4c", 0, 0.1071, 0.25], ["Ag", "4c", 0, 0.3263, 0.25], ["Sn", "4c", 0, 0.4607, 0.25], ["Sn", "4c", 0, 0.7515, 0.25]], "relaxed_in": "r²SCAN", "starting_structure": "a guess, made by putting other elements into another crystal's structure, and relaxing or resizing it with learned potentials"}, "values": {"unscreened_plasma_energy_of_free_electrons_eV": 4.18, "least_unscreened_plasma_energy_over_polarisations_eV": 1.86, "polarisation_of_plasmon_and_onset": "along c", "lowest_plasmon_eV": 10.71, "interband_onset_eV": null, "reflectance_percent": {"450 nm": 44, "550 nm": 48, "633 nm": 47, "650 nm": 46}, "permittivity_at_633_nm": {"ε1": 2.9, "ε2": 14}, "interband_ε2": {"0.5 eV": 30, "0.75 eV": 20, "1 eV": 19, "1.25 eV": 13, "1.5 eV": 12, "2 eV": 14, "3 eV": 12, "5 eV": 5.7}, "colour_CIELAB": {"L*": 74, "a*": -1, "b*": 3, "C*": 3}, "sunlight_absorbed_by_an_opaque_piece_percent": 47, "daylight_through_a_10_nm_film_percent": 32, "width_of_hyperbolic_range_eV": 0.0, "absorption_of_a_small_sphere_in_water_um2_per_um3": {"400 to 700 nm": 19, "700 to 1350 nm": 8.0}, "mean_interband_ε2_from_800_to_2500_nm": 18}, "ground_state": {"method": "r²SCAN", "program": "dft", "energy_above_hull_meV_per_atom": 3, "magnetic_order": "none"}, "notes_on_the_results": {"notes": ["The free electrons' plasma energy is 4.18 eV (4.9 along a, 1.9 along b and 5.0 along c). The plasmon is given for light polarised along c, where the crystal conducts best. That polarisation's ε₁ first rises through zero at 1.76 eV, but with an ε₂ of 15 that is too damped to count as a plasmon. The lowest zero that is sharp, or has little loss, is the plasmon at 10.71 eV.", "For light polarised along c, the ε₂ of the transitions between bands is already over 1 at 0.3 eV, the lowest energy that is looked at, so no onset is given. A clear window, in which it stays under 1 just above the plasmon, is looked for only where the plasmon lies under 5 eV.", "At 633 nm, by axis, ε is −1.9 + 11i along a, 9.4 + 15i along b and 1.2 + 16i along c. Depending on the polarisation, it reflects 48% along a, 44% along b and 49% along c, a contrast of 5 points.", "The absorption of a small sphere of it in water has no strong, clear peak between 0.5 and 5 eV, but rises to 88 μm² per μm³ by 5 eV. The sphere's plasmon needs ε₁ near −3.5 and a small ε₂.", "From 0.88 eV to 3.84 eV, ε₁ is negative for one polarisation and positive for another, and that is the widest of several such stretches. But to count as hyperbolic it has to be larger in size than ε₂ in both, and no such range is 0.05 eV wide. Within that stretch it comes nearest at 1.51 eV, where ε is −7.2 + 8.8i along a, 10 + 13i along b and −2.8 + 16i along c."]}, "run_times": {"this_property": ["r²SCAN single point with independent-particle optics (8 atoms, 270 k-points, 135-point k-mesh for the optics, 133 bands, k·p interpolation between the k-points): 1.8 min on 4 vCPUs (AMD EPYC)."]}}